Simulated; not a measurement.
{"formula": "TlCuZrTe3", "space_group": "P2_1/m", "property": "Bader charges", "method": {"name": "r²SCAN+rVV10, with Bader's analysis of the density", "program": "our DFT code", "known_error": "In our tests on over 100 crystals, our DFT code's and VASP's mean charges of an element differed by 0.01 e in the median, and by about 0.3 e at most, in perchlorates, where our DFT code's match a calculation with all the electrons."}, "notes": ["Sites are numbered by element in the order of the structure's list, and are given only where an element's atoms differ by 0.05 e or more.", "A Bader charge is not an oxidation state: in a salt it's usually smaller, and in an alloy it also counts how the atoms share the space.", "Our own script averages the atoms' charges, and gives any maximum of the density on a bond between two like atoms of a non-metal or metalloid to those atoms.", "The values leave out spin–orbit coupling.", "The remaining notes are on the crystal's structure and ground state.", "The ground state's two gaps alone don't show whether spin–orbit coupling has inverted the bands.", "r²SCAN+rVV10 puts Cu's and Ag's filled d levels too high, so such a compound's gap is typically 0.6 to 1.1 eV too narrow, and can close.", "With spin–orbit coupling a gap in r²SCAN+rVV10 is usually too narrow, unless the bands are inverted, so it needn't be nearer the real one than the gap without."], "structure": {"cell": {"a": 8.479, "b": 4.089, "c": 10.764, "beta": 111.42}, "sites": [["Tl", "2e", 0.2096, 0.25, 0.1928], ["Cu", "2e", 0.417, 0.25, 0.8935], ["Zr", "2e", 0.7931, 0.25, 0.3277], ["Te", "2e", 0.4401, 0.25, 0.659], ["Te", "2e", 0.744, 0.25, 0.0543], ["Te", "2e", 0.9398, 0.25, 0.6264]], "relaxed_in": "r²SCAN+rVV10", "starting_structure": "a calculated one from the Alexandria database"}, "values": {"mean_charges_e": {"Tl": 0.51, "Cu": 0.15, "Zr": 1.77, "Te": -0.81}, "charges_of_unlike_sites_e": {"Te1": -0.8, "Te2": -0.69, "Te3": -0.95}, "mean_basin_volumes_Å3": {"Tl": 31.0, "Cu": 15.3, "Zr": 14.9, "Te": 37.5}}, "ground_state": {"method": "r²SCAN+rVV10", "program": "our DFT code", "energy_above_hull_meV_per_atom": 9, "magnetic_order": "none"}, "notes_on_the_results": {"notes": ["The remaining notes are on the crystal's structure and ground state.", "The crystal lies 9 meV per atom above another structure of this formula, one from our own calculations in space group Cmcm."]}, "run_times": {"this_property": ["Our DFT code, r²SCAN+rVV10 single point with Bader charges (12 atoms, 120 k-points): 25 s on 16 vCPUs (Intel Xeon)."]}}